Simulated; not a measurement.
{"formula": "Pd3AgZn4", "space_group": "Pmmm", "property": "plasma frequency and Fermi velocity", "method": {"name": "r²SCAN", "program": "The DFT code and BoltzTraP2 26.3.1", "known_error": "In our tests on 28 metals, its plasma frequencies missed the measured ones by 13% in the median and were mostly too high, most of all in the magnets Fe and FeSn, at 1.7 and 2.6 times the measured."}, "notes": ["BoltzTraP2 interpolated the bands from 2002 irreducible k-points. The sums over the Fermi surface are at 300 K, without spin–orbit coupling. The plasma frequency is Drude's, unscreened. All electrons are taken to have one mean free path λ, which isn't calculated. Correlations that make electrons heavier are left out."], "structure": {"cell": {"a": 2.935, "b": 4.409, "c": 8.842}, "sites": [["Pd", "1a", 0, 0, 0], ["Pd", "2r", 0, 0.5, 0.2498], ["Ag", "1c", 0, 0, 0.5], ["Zn", "1f", 0.5, 0.5, 0], ["Zn", "1h", 0.5, 0.5, 0.5], ["Zn", "2s", 0.5, 0, 0.2421]], "relaxed_in": "r²SCAN", "starting_structure": "a calculated one from the Alexandria database"}, "values": {"plasma_frequency_eV": 7.11, "rms_fermi_velocity_1e5_m_per_s": 9.85, "resistivity_times_mean_free_path_1e-16_ohm_m2": 10.3, "lowest_plasma_frequency_eV": 6.05, "highest_plasma_frequency_eV": 7.75, "resistivity_times_mean_free_path_along_best_axis_1e-16_ohm_m2": 8.87, "resistivity_times_mean_free_path_along_worst_axis_1e-16_ohm_m2": 13.0}, "ground_state": {"method": "r²SCAN", "program": "dft", "energy_above_hull_meV_per_atom": 27, "magnetic_order": "none"}, "notes_on_the_results": {"notes": ["The plasma frequency is 7.75 eV along b, 7.43 along c and 6.05 along a, with a root mean square of 7.11. On their own k-mesh, these sums have 0.29 states per eV and atom at the Fermi level.", "The resistivity times λ is 8.87 × 10⁻¹⁶ Ω m² along b, 9.72 along c and 13.0 along a, with a harmonic mean of 10.3."]}, "run_times": {"this_property": ["r²SCAN single point with band energies (8 atoms, 420 k-points, bands at 130 k-points): 19 s on 4 vCPUs (AMD EPYC).", "r²SCAN single point with band energies, 7 runs (8 atoms, 420 k-points): from 11 s (bands at 306 k-points) to 18 s (bands at 1,001 k-points) on 16 vCPUs (AMD EPYC), summing to 1.7 min.", "BoltzTraP2, band interpolation and Boltzmann transport, 4 runs (8 atoms, 6 bands): from 17 s (130 irreducible k-points) to 43 s (2,002 irreducible k-points) on 4 vCPUs (AMD EPYC), summing to 99 s.", "Together these used 35 vCPU-minutes."]}}